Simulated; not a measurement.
{"formula": "Ba2GdInTe5", "space_group": "Cmc2_1", "property": "the gap and the moments in a hybrid functional", "method": {"name": "a hybrid functional, starting from the crystal as relaxed in r²SCAN+rVV10", "program": "dft", "settings": {"hybrid": "B3LYP"}, "run_in": "B3LYP", "as_run": ["The DFT code calculated the crystal as relaxed in r²SCAN+rVV10, with no atom moved and in its magnetic order, in B3LYP, which has 20% exact exchange at every range, with parameters fitted to molecules."], "in_general": "Bands and any moments are made self-consistent in the hybrid from the ground state's magnetic order, with atoms held and without spin–orbit coupling. The less a crystal screens, the more exact exchange it needs. In our tests against 125 nonmagnetic solids' measured gaps, HSE06 was mostly nearer where PBE0 gave under 5 eV, which averaged 0.5 too wide. PBE0 was nearer above. Beyond 6.5 eV both fell short. The DFT code gives the levels and the moments, and our own scripts find the band edges among them.", "caveats": ["Spin–orbit coupling, which is left out, may narrow this gap. In our tests on 257 tellurides, pooled over methods from PBE and r²SCAN to hybrids and G₀W₀, it took 0.2 eV off the gap in the median, and up to 0.6."]}, "notes": ["The DFT code calculated the crystal as relaxed in r²SCAN+rVV10, with no atom moved and in its magnetic order, in B3LYP, which has 20% exact exchange at every range, with parameters fitted to molecules."], "structure": {"cell": {"a": 4.56, "b": 20.265, "c": 14.185}, "sites": [["Ba", "4a", 0, 0.1189, 0], ["Ba", "4a", 0, 0.1298, 0.3659], ["Gd", "4a", 0, 0.2085, 0.6645], ["In", "4a", 0, 0.4438, 0.2485], ["Te", "4a", 0, 0.048, 0.6315], ["Te", "4a", 0, 0.2925, 0.0196], ["Te", "4a", 0, 0.3102, 0.319], ["Te", "4a", 0, 0.3569, 0.6808], ["Te", "4a", 0, 0.4958, 0.9207]], "relaxed_in": "r²SCAN+rVV10", "starting_structure": "a measured one from the Crystallography Open Database"}, "values": {"band_gap_by_B3LYP_in_eV": 1.73}, "notes_on_the_results": {"notes": ["Band gap (B3LYP): 1.73 eV, direct. That is in the zone of the magnetic cell, which is twice as large as the crystal's primitive cell and folds its bands. Spin–orbit coupling, which is left out, may narrow this gap. In our tests on 257 tellurides, pooled over methods from PBE and r²SCAN to hybrids and G₀W₀, it took 0.2 eV off the gap in the median, and up to 0.6. r²SCAN+rVV10's own gap is 1.05 eV, and direct.", "Moments in B3LYP: Gd 7.02 (7.02 before) μB, with a net moment of 0.00 μB per formula unit."]}, "run_times": {"this_calculation": ["B3LYP single point with band energies (36 atoms, 4 k-points, bands at 1 k-point, spin-polarised): 3.0 min on 32 vCPUs (Intel Xeon)."]}}